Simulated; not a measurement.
{"formula": "Lu3Ga5O12", "space_group": "Ia-3d", "property": "band gap", "method": {"name": "HSE06, without phonons or spin–orbit coupling, but for the values that name the coupling", "program": "dft"}, "structure": {"cell": {"a": 12.172}, "sites": [["Lu", "24c", 0.125, 0, 0.25], ["Ga", "16a", 0, 0, 0], ["Ga", "24d", 0.375, 0, 0.25], ["O", "96h", 0.0266, 0.0569, 0.6505]], "relaxed_in": "r²SCAN", "starting_structure": "a calculated one from the Materials Project"}, "values": {"band_gap_eV": 5.21, "gap_type": "direct", "valence_top_at": "Γ", "conduction_bottom_at": "Γ", "least_direct_gap_eV": 5.21, "band_gap_with_spin_orbit_eV": 5.16}, "measured": ["Measured: optical gap 5.53 eV (295 K, absorption onset)."], "ground_state": {"method": "r²SCAN", "program": "dft", "energy_above_hull_meV_per_atom": 0, "band_gap_eV": 4.05, "magnetic_order": "none"}, "notes_on_the_results": {"notes": ["The gap with spin–orbit coupling is HSE06's, less the 0.05 eV that the coupling takes from the gap in r²SCAN on this structure."], "on_the_method": {"known_error": "In our tests on crystals other than halides to which it gave 4 to 6 eV, HSE06 missed 14 measured band gaps by 0.4 eV on average, nearly always too narrow, and 28 edges of absorption by as much, either way."}}, "run_times": {"this_property": ["HSE06 single point (80 atoms, 2×2×2 k-mesh): 50 s on 32 vCPUs (AMD EPYC).", "r²SCAN+SOC single point with band energies (80 atoms, 3×3×3 k-mesh, with a search for the band edges over many further k-points): 94 s on 16 vCPUs (AMD EPYC).", "Together these used 52 vCPU-minutes.", "Of these, the runs added for a study of the band edges with spin–orbit coupling (methods run: r²SCAN+SOC) used 25 vCPU-minutes.", "A calculation may also rest on runs that weren't added for it."]}}